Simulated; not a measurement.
{"formula": "BaAc2ZnO5", "space_group": "I4/mcm", "property": "spin–orbit splittings at the band edges", "method": {"name": "r²SCAN with spin–orbit coupling", "program": "dft", "known_error": "In our tests on 11 semiconductors with no atom heavier than tellurium, r²SCAN's split-off energies were typically 5% under the measured ones (in Carrier and Wei, arXiv:cond-mat/0403409), while its gaps are usually too narrow, and its spin splittings have had only one test against measurement (Sakano et al., arXiv:1205.3005)."}, "notes": ["The bands, and so the gap, were made self-consistent with spin–orbit coupling, with no atom moved.", "The crystal has an inversion, which with time reversal keeps every level twofold, so no band's spins are split.", "Coordinates of k are in the reciprocal axes of the conventional cell.", "The remaining notes are on the crystal's structure and ground state.", "The gap in r²SCAN is typically 20 to 30% too narrow, by our tests."], "structure": {"cell": {"a": 7.132, "c": 11.664}, "sites": [["Ba", "4a", 0, 0, 0.25], ["Zn", "4b", 0, 0.5, 0.25], ["Ac", "8h", 0.1738, 0.6738, 0], ["O", "4c", 0, 0, 0], ["O", "16l", 0.1437, 0.6437, 0.3635]], "relaxed_in": "r²SCAN", "starting_structure": "a calculated one from the Alexandria database"}, "values": {"r²SCAN_gap_without_the_coupling_eV": 3.96, "r²SCAN_gap_with_the_coupling_eV": 3.86, "valence_top_at": "Γ", "conduction_bottom_at": "zone-boundary point k = (0, 0, 1)", "valence_spin_splitting_meV": 0, "valence_spin_splitting_coefficient_α_eV_Å": 0, "conduction_spin_splitting_meV": 0, "conduction_spin_splitting_coefficient_α_eV_Å": 0}, "ground_state": {"method": "r²SCAN", "program": "dft", "energy_above_hull_meV_per_atom": 0, "magnetic_order": "none"}, "notes_on_the_results": {"notes": ["Without the coupling, neither edge is a threefold level that lies clear of the other bands, so no split-off energy is given."]}, "run_times": {"this_property": ["r²SCAN+SOC single point with band energies (18 atoms, 32 k-points, with a search for the band edges over many further k-points): 4.4 min on 16 vCPUs (Intel Xeon)."]}}